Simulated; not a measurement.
{"formula": "PtIn6Ge2O9", "space_group": "Fm-3m", "property": "point defect", "of": {"defect": "interstitial Ge"}, "method": {"name": "HSE06 supercell at one k-point, with the atoms held where r²SCAN left them after a search in PBEsol, and corrected for its size", "program": "VASP 6.6.1, with our DFT code for the band gap and the permittivities, and pydefect 0.10.1 for the correction"}, "notes": ["Only its likeliest places were calculated, so a lower one may have been missed. Only the nearest neighbours are listed, so longer bonds may be left out.", "In such a compound of Pt, HSE06's gap may be too wide as well as too narrow, and the levels' depths err with it.", "The remaining notes are on the crystal's structure and ground state.", "The gap of an oxide of Zn, Cd, In or tetravalent Sn in r²SCAN is often half the real one."], "caution": "Some of these results are doubtful; see the notes after them.", "structure": {"cell": {"a": 10.1}, "sites": [["Pt", "4a", 0, 0, 0], ["In", "24e", 0.2615, 0, 0], ["Ge", "8c", 0.25, 0.25, 0.25], ["O", "4b", 0.5, 0.5, 0.5], ["O", "32f", 0.3504, 0.3504, 0.3504]], "relaxed_in": "r²SCAN", "starting_structure": "a measured one from the Crystallography Open Database"}, "values": {"host_band_gap_eV": 2.55, "stable_charges": [4, 2, 0], "further_charges_may_be_stable": true, "transition_levels": [{"charges": "+4/+2", "above_valence_band_eV": 0.89, "below_conduction_band_eV": 1.65}, {"charges": "+2/0", "above_valence_band_eV": 1.65, "below_conduction_band_eV": 0.89}]}, "ground_state": {"method": "r²SCAN", "program": "our DFT code", "energy_above_hull_meV_per_atom": 0, "magnetic_order": "none"}, "notes_on_the_results": {"notes": ["Charges from +4 to 0 were calculated, in a supercell of 72 atoms whose images lie 10.1 Å apart. There, at one mean-value k-point, away from Γ, VASP relaxed 21 defect structures with PBEsol, and then, with r²SCAN, the best at each charge that the defect held. A relaxation stops, often at its first step in the second functional, once it is predicted to gain under 4 meV more in the first or 8 meV in the second, and that gain is counted. One that runs out of steps may have up to 50 meV left. The size correction (after Kumagai and Oba) uses a static permittivity of 18.4.", "VASP then ran HSE06 on five of the defect's structures and on the perfect cell, with the atoms held. Those are the states that were stable in r²SCAN or might become so, and the hybrid hasn't tested any other charge. The valence-band top is the perfect cell's highest level, moved by r²SCAN's step from its k-point to the true top, and the gap of 2.5 eV is HSE06's by our DFT code. These values leave out spin–orbit coupling, which narrows the ground state's gap by 0.09 eV.", "As the Fermi level rises through the gap, the defect's charge goes from +4 to +2, then 0. (+4/+2) lies 0.89 eV above the valence-band top and 1.65 eV below the conduction-band bottom. It takes more than one electron at once (negative U), and there the charge +3 lies 0.27 eV higher. (+2/0) lies 1.65 eV above the valence-band top and 0.89 eV below the conduction-band bottom. It takes more than one electron at once (negative U), and there the charge +1 lies 0.18 eV higher. No negative state was found to be stable in the gap.", "Counting from the valence-band top, the study from r²SCAN's energies, in the same gap, has (+4/+2) at 0.88 eV; (+2/0) at 1.68 eV.", "At a charge of +2, it has 4 O at 2.25 to 2.29 Å and 2 In at 2.73 Å. At a charge of 0, it has 3 O at 1.94 to 2.06 Å, and 2 In atoms have moved 0.7 Å away from it. At a charge of +4, it has 3 O at 1.85 to 1.87 Å, and one In atom has moved 1.9 Å away from it.", "No run was made at a negative charge, since the search stops where PBEsol shows no level of the defect's own for more electrons, so such a state isn't ruled out."], "on_the_method": {"known_error": "This sort of defect wasn't checked systematically, but donors' levels deeper than 0.1 eV were 0.3 eV from measured ones on average, and anion vacancies' 0.5 eV."}}, "run_times": {"this_property": ["Our DFT code, r²SCAN single point (18 atoms, 4×4×4 k-mesh): 7 s on 4 vCPUs (AMD EPYC 9R45).", "Our DFT code, HSE06 single point with band energies (18 atoms, 4×4×4 k-mesh, bands at 1 k-point): 59 s on 16 vCPUs (AMD EPYC).", "Our DFT code, r²SCAN single point with band energies (18 atoms, 4×4×4 k-mesh, bands at 4 k-points): 13 s on 4 vCPUs (Intel Xeon Platinum 8259CL).", "Our DFT code, r²SCAN DFPT Γ-point phonons, permittivity and Born charges with their ground state (18 atoms, 4×4×4 k-mesh, further k-points of its own for the field's response): 40 s on 16 vCPUs (AMD EPYC).", "pydefect, finite-size charge corrections, 22 runs: 2 to 4 s each on 4 vCPUs, summing to 52 s.", "Its runs, timed or not, include those on the perfect crystal, and the semilocal search for the defect's structures."]}}